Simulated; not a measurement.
{"formula": "BaSr3Nb4O12", "space_group": "P4/mmm", "property": "band gap", "method": {"name": "HSE06, without phonons or spin–orbit coupling", "program": "dft", "known_error": "In our tests HSE06 closed several narrow gaps, of up to 0.3 eV, and an optical one of 0.75 eV. A zero can also be false where the real crystal has a lower symmetry."}, "notes": ["The calculation keeps the crystal's symmetry, so it could miss a gap that needs orbitals or charges to order, or atoms to pair."], "structure": {"cell": {"a": 5.73, "c": 8.111}, "sites": [["Ba", "1a", 0, 0, 0], ["Sr", "1b", 0, 0, 0.5], ["Sr", "1c", 0.5, 0.5, 0], ["Sr", "1d", 0.5, 0.5, 0.5], ["Nb", "4i", 0, 0.5, 0.2518], ["O", "2e", 0, 0.5, 0.5], ["O", "2f", 0, 0.5, 0], ["O", "8r", 0.2519, 0.2519, 0.2536]], "relaxed_in": "r²SCAN", "starting_structure": "a guess, made by putting other elements into another crystal's structure, and relaxing or resizing it with learned potentials"}, "values": {"band_gap_eV": 0.0}, "ground_state": {"method": "r²SCAN", "program": "dft", "energy_above_hull_meV_per_atom": 3, "band_gap_eV": 0.0, "magnetic_order": "none"}, "notes_on_the_results": {"notes": ["The remaining notes are on the crystal's structure and ground state.", "The crystal's relaxation began in space group Amm2 with 20 atoms in the primitive cell, and ended within 0.03 Å of the higher symmetry of space group P4/mmm."]}, "run_times": {"this_property": ["HSE06 single point with band energies (20 atoms, 64 k-points, bands at 6 k-points): 66 s on 16 vCPUs (AMD EPYC).", "HSE06 single point (20 atoms, 64 k-points): 38 s on 16 vCPUs (AMD EPYC).", "Together these used 28 vCPU-minutes."]}}